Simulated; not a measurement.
{"formula": "Ag2MnSnSe4", "space_group": "Pmn2_1", "property": "refractive index and optical absorption", "method": {"name": "r²SCAN+rVV10 by independent particles, moved to HSE06's gap, without excitons, local fields, phonons or spin–orbit coupling", "program": "dft", "known_error": "We have no test on magnets, and in our tests on 54 other crystals with direct gaps over 1.2 eV, it missed the refractive index measured below the gap by 3% on average."}, "notes": ["HSE06 can hold up moments and open a false gap in a compound that is really a metal, as many with one d electron or a mixed valence are.", "The onsets share the error of HSE06's gap. In our tests on eight chalcogenides of divalent manganese, HSE06 missed the measured gap by 0.3 eV on average, and was about 1 eV too narrow in the one oxide.", "The remaining notes are on the crystal's structure and ground state.", "Another structure of this formula, one from our own calculations in space group I-4, lies 7 meV per atom below the crystal.", "Without a U, the gap in r²SCAN+rVV10 of a compound with moments on an open d shell can be several times too narrow.", "r²SCAN+rVV10 can choose the wrong magnetic order, or give one to a crystal that really has none."], "caution": "Some of these results are doubtful; see the notes after them.", "structure": {"cell": {"a": 8.223, "b": 7.402, "c": 6.976}, "sites": [["Ag", "4b", 0.2549, 0.1804, 0], ["Mn", "2a", 0, 0.6579, 0.026], ["Sn", "2a", 0, 0.3339, 0.5194], ["Se", "2a", 0, 0.3417, 0.1538], ["Se", "2a", 0, 0.6492, 0.663], ["Se", "4b", 0.2477, 0.8409, 0.1276]], "relaxed_in": "r²SCAN+rVV10", "starting_structure": "a calculated one from the Materials Project"}, "values": {"refractive_index_at_long_wavelengths": 2.73, "electronic_permittivity": 7.48, "refractive_index_at_589_nm": 2.77, "refractive_index_at_589_nm_by_polarisation": {"along a": 2.58, "along b": 2.76, "along c": 2.97}, "birefringence_at_long_wavelengths": 0.077, "birefringence_at_589_nm": 0.41, "abbe_number": null, "onset_of_direct_absorption_at_1_per_μm_eV": 1.21, "onset_above_band_gap_eV": 0.08, "onset_of_direct_absorption_at_10_per_μm_eV": 2.0, "direct_absorption_at_589_nm_per_μm": 9.7, "efficiency_of_an_ideal_solar_cell_0.5_μm_thick_by_direct_absorption_percent": 30.7}, "ground_state": {"method": "r²SCAN+rVV10", "program": "dft", "energy_above_hull_meV_per_atom": 22, "magnetic_order": "antiferromagnetic"}, "notes_on_the_results": {"notes": ["Every transition is moved up by 0.59 eV, which makes the least direct gap 1.13 eV, as in HSE06. That is also its band gap.", "The transition across r²SCAN+rVV10's least direct gap is allowed: its Kane energy 2|p|²/m is 1.21 eV, as a mean over polarisations (3.6 along a, 0.00 along b and 0.04 along c).", "Some polarisation reaches 1 per μm at 1.14 eV, and at 1.33 eV all of them do, a spread of 0.19 eV. By axis, it is first reached at 1.14 eV along a, 1.33 eV along b and 1.29 eV along c.", "Up to 8 eV, the mean ε₂, smoothed by 0.1 eV, has peaks of 7.5 at 4.9 eV and 6.9 at 7.0 eV.", "Light of 589 nm lies above the direct gap, so the index there is the real part of a complex one, which we haven't tested and which can change fast with the wavelength. The mean index doesn't rise from 656 nm to 486, where it is 2.94 and 2.91, so it has no Abbe number.", "Sunlight (AM1.5G) offers 43.5 mA/cm² above the band gap of 1.13 eV, of which a film 500 nm thick on a mirror, with no reflection at its front, absorbs 40.0. With only the radiative loss of a perfect absorber with that gap, a film's efficiency would be 30.7%. That is as uncertain as the absorption near the edge.", "The shift exceeds the gap that it corrects, so the strength of the absorption near the edge is uncertain. Where that absorption is strong, the index is uncertain too, even at long wavelengths. In a magnet one shift for all transitions is crude, and those within an ion's own shell, which colour many such crystals, are missing.", "The order of its spins splits polarisations that the given structure makes alike, so the spread of the onsets is unsure, and the birefringence may owe something to that order."]}, "run_times": {"this_property": ["HSE06 single point with band energies (32 atoms, 8 k-points, bands at 4 k-points, spin-polarised): 1.8 min on 32 vCPUs (AMD EPYC).", "r²SCAN+rVV10 single point with independent-particle optics (32 atoms, 54 k-points, 434 bands, k·p interpolation between the k-points, spin-polarised): 6.9 min on 16 vCPUs (AMD EPYC).", "r²SCAN+rVV10 single point with independent-particle optics (32 atoms, 54 k-points, 1 k-point for the optics, 68 empty bands, spin-polarised): 3.7 min on 16 vCPUs (AMD EPYC).", "Together these used 3.8 vCPU-hours."]}}